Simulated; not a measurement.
{"formula": "CuInO2", "space_group": "R-3m", "property": "the optical frequencies, with the atoms that move in each", "method": {"name": "lattice dynamics at Γ, starting from the crystal as relaxed in r²SCAN0", "program": "our DFT code", "run_in": "r²SCAN0", "as_run": ["Our DFT code calculated the vibrations at Γ by perturbation theory in r²SCAN0, for the relaxed crystal."], "in_general": "The harmonic frequencies at the zone centre of the primitive cell are calculated in the ground state's own method and magnetic order, for a metal or an insulator. They leave out the longitudinal shift, anharmonicity and the rest of the zone, so they can't show that a crystal is stable. Against 15 or more crystals' measurements, r²SCAN's and HSE06's highest frequency was typically 2 or 3% off, more if soft. Our DFT code gives the force constants, or VASP the forces on displaced atoms, from which our own scripts take them. The scripts impose the crystal's symmetry and the acoustic sum rule, and find the modes."}, "notes": ["Our DFT code calculated the vibrations at Γ by perturbation theory in r²SCAN0, for the relaxed crystal."], "structure": {"cell": {"a": 3.283, "c": 17.264}, "sites": [["Cu", "3a", 0, 0, 0], ["In", "3b", 0, 0, 0.5], ["O", "6c", 0, 0, 0.1059]], "relaxed_in": "r²SCAN0", "starting_structure": "a measured one from the Crystallography Open Database"}, "values": {"lowest_optical_vibration_at_Γ_in_cm⁻¹": 129, "highest_vibration_at_Γ_without_the_longitudinal_shift_in_cm⁻¹": 700}, "notes_on_the_results": {"notes": ["Optical vibrations at Γ in cm⁻¹, each with the element that has the largest share of its kinetic energy: 129 (×2, 68% Cu), 283 (49% Cu), 357 (×2, 100% O), 389 (×2, 83% O), 633 (78% O), 700 (100% O). In a polar crystal these are the transverse frequencies.", "Each element's frequency in cm⁻¹, if one of its atoms moved in every primitive cell, all in step, with the other atoms held, as a root mean square over sites and directions: Cu 223, In 181 and O 468. That leaves out the forces between an atom and its own copies, the nearest 3.3 Å away, so an atom that moved alone could be far faster. The root mean square of all the frequencies at Γ, with the three acoustic ones as zero, is 361 cm⁻¹."]}, "run_times": {"this_calculation": ["Our DFT code, r²SCAN0 DFPT Γ-point phonons with their ground state (4 atoms, 500 k-points): 13 min on 16 vCPUs (Intel Xeon)."]}}